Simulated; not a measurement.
{"formula": "LiTaFeGe", "space_group": "F-43m", "property": "effective masses", "method": {"name": "r²SCAN without spin–orbit coupling or phonons, as the bare bands' conductivity masses, averaged over each edge's carriers at 300 K", "program": "The DFT code and BoltzTraP2 26.3.1", "known_error": "We have no test on the edges of a gap that may lie between d levels, whose masses depend strongly on the functional."}, "notes": ["The distance to the next band is the least at one k-point, among the states within 0.1 eV of the edge.", "Spin–orbit coupling on its heavy atoms can change the masses markedly.", "Spin–orbit coupling splits a degenerate valence top, and in our tests on nine cubic crystals made the holes' density-of-states mass 1.8 times lighter.", "The remaining notes are on the crystal's structure and ground state.", "r²SCAN puts the magnetic metals Cr, Fe and Co too low in energy beside many of their compounds, so one that has been made can seem unstable, most of all where that element is among its competing phases.", "In an intermetallic compound, boride, carbide or silicide of a transition metal, the gap in r²SCAN can be too wide as well as too narrow."], "values": {"electron_mass_mₑ": 0.45, "electron_density_of_states_mass_mₑ": 0.94, "effective_density_of_conduction_states_at_300_K_per_cm3": 2.3e+19, "conduction_bottom_at": "X", "distance_to_the_next_conduction_band_eV": 0.28, "hole_mass_mₑ": 0.88, "hole_density_of_states_mass_mₑ": 3.6, "effective_density_of_valence_states_at_300_K_per_cm3": 1.7e+20, "valence_top_at": "L", "distance_to_the_next_valence_band_eV": 0.0}, "structure": {"cell": {"a": 5.856}, "sites": [["Li", "4a", 0, 0, 0], ["Ta", "4c", 0.25, 0.25, 0.25], ["Fe", "4b", 0.5, 0.5, 0.5], ["Ge", "4d", 0.75, 0.75, 0.75]], "relaxed_in": "r²SCAN", "starting_structure": "a calculated one from the Open Quantum Materials Database"}, "ground_state": {"method": "r²SCAN", "program": "dft", "energy_above_hull_meV_per_atom": 138, "magnetic_order": "none"}, "notes_on_the_results": {"notes": ["Two bands meet at the valence top, to within 5 meV."]}, "run_times": {"this_property": ["r²SCAN single point with band energies, 6 runs (4 atoms, 6×6×6 k-mesh): from 5 s (bands at 45 k-points) to 20 s (bands at 320 k-points) on 4 vCPUs (Intel Xeon), summing to 65 s.", "BoltzTraP2, band interpolation and Boltzmann transport (4 atoms, 4 bands, 420 irreducible k-points): 31 s on 4 vCPUs (Intel Xeon).", "Together these used 6.4 vCPU-minutes."]}}